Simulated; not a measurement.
{"material": "amorphous Ge₃₆Se₆₄", "family": "infrared chalcogenide glasses", "design": {"base": "Se", "second": "Ge", "second_percent": 36, "third": null, "third_percent": 0, "fourth": null, "fourth_percent": 0}, "nominal_atomic_percent": {"Ge": 36.0, "Se": 64.0}, "method": "A learned potential (a NEP) cooled 6 melts of about 100 atoms (starting temperature 1200 K) at 0.7 K/ps, under 0.3 GPa, and another, PET-MAD, annealed them. r²SCAN+rVV10 then relaxed each glass's atoms and volume at 0 K. The melts were cooled under a load, which was chosen to bring six trial glasses near their measured densities. So fast a quench leaves more disorder than a real glass has, and the composition may really crystallise or unmix. VASP then calculated the cells in r²SCAN+rVV10 at one k-point, without spin. A cell counts as relaxed if no force is over 0.15 eV/Å. A learned potential proposes how the ions follow a strain or a field, and directions in which it slides are pinned. That can leave one cell's modulus a fifth too high. The moduli are Voigt's averages, an upper bound. Neighbours are counted within 0.4 Å of the sum of their covalent radii but not across four-membered rings, and their means are over the atoms. The mean bond length averages each kind of bond's median. The formation energy is from the elements' crystals and molecules, whose runs had their own cutoff and k-meshes, with no correction. The electrons' responses are plain r²SCAN's. The spectrum is of independent electrons on a finer mesh, with the empty bands raised by HSE06's shift. Tauc's line is fitted where α is 100,000 to 400,000 per cm. The index is at 1550 nm, from that spectrum alone. The index leaves out the defects' absorption, below the Tauc gap or under 0.25 eV in r²SCAN. A nearly gapless cell's index can be a fifth from the others'.", "check_against_measurements": {"summary": "Against measurements on chalcogenide films and glasses, this method's mean error, and its root-mean-square error in a change, were: density 3% low and 4% (32 cases, and 1 with no value); Young's modulus 14% low and 20% (32 cases); index 7% high and 11% (18 cases); dielectric constant κ 4% high and 24% (8 cases, and 2 with no value); Tauc gap 22% low and 29% (27 cases). Over amorphous materials of all sorts, they were 1% high and 2% for 50 bond lengths, and 1% high and 13% for 53 coordination numbers. Between like materials the Tauc gap did no better than predicting no change. There were too few cases to judge dielectric constant κ. No formation energy or thermal conductivity was compared.", "properties": {"density": {"bar": "met", "least_change_taken_as_resolved": "10%"}, "Young's modulus": {"bar": "missed, with an error in a change of 20%, against a bar of 13% and 44% for predicting no change", "least_change_taken_as_resolved": "22%"}, "refractive index": {"bar": "missed, with an error in a change of 11%, against a bar of 3.5% and 22% for predicting no change", "least_change_taken_as_resolved": "13%"}, "mean bond length": {"bar": "missed, with an error in a change of 2.7% among films, against a bar of 2% and 22% for predicting no change", "least_change_taken_as_resolved": "4%"}, "mean coordination number": {"bar": "missed, with an error in a change of 13% (15% among films), against a bar of 10% and 69% for predicting no change", "least_change_taken_as_resolved": "17%"}}, "failed": {"Tauc gap, between like materials": "an error in a change of 29%, against a bar of 9% and 24% for predicting no change"}}, "remarks": ["Tauc's line is fitted to the cells' mean r²SCAN spectrum of independent electrons, raised by that much, where α is 100,000 to 400,000 cm⁻¹."], "density_g_per_cm3": {"mean": 4.201, "standard_error": 0.019, "cells": 6}, "youngs_modulus_gpa": {"mean": 17.426, "standard_error": 0.67, "cells": 6}, "refractive_index": {"mean": 2.561, "standard_error": 0.03, "cells": 4}, "static_dielectric_constant": {"mean": 9.2, "standard_error": 0.312, "cells": 4}, "tauc_gap_ev": {"mean": 1.451, "standard_error": 0.09, "cells": 4}, "mean_coordination": {"mean": 2.713, "standard_error": 0.008, "cells": 6}, "mean_bond_length_angstrom": {"mean": 2.386, "standard_error": 0.001, "cells": 6}, "formation_energy_ev_per_atom": {"mean": -0.198, "standard_error": 0.002, "cells": 6}, "reuss_lower_bound_on_youngs_modulus_gpa": 15.074, "neighbours": {"Ge": {"Ge": {"number": 0.083, "median_distance_angstrom": 2.54}, "Se": {"number": 3.708, "median_distance_angstrom": 2.384}}, "Se": {"Ge": {"number": 2.086, "median_distance_angstrom": 2.384}, "Se": {"number": 0.021, "median_distance_angstrom": 2.345}}}, "spectrum": {"note": "Near and below the gap it includes the defect states that so fast a quench leaves.", "photon_energy_ev": [0.5, 1.0, 1.5, 2.0, 2.5, 3.0, 3.5, 4.0, 4.5], "epsilon_2": [0.0, 0.016, 0.458, 1.142, 2.484, 4.268, 5.115, 5.489, 6.331]}, "notes_on_the_results": {"remarks": ["HSE06's highest filled and lowest empty levels at Γ, which may be a defect's, lie 1.23, 1.72, 1.43, 1.49 eV apart in the cells. It puts the six levels on each side of the gap 0.52 eV further apart, on average, than r²SCAN does.", "The cells' own indices are 2.642, 2.523, 2.512, 2.566, and those cells' mean density is 4.227 g/cm³."]}, "run_times": ["melt and quench on a learned NEP in LAMMPS, and an anneal on PET-MAD-S 1.6, 6 runs (100 atoms): 1,339 to 1,362 s each on 4 vCPUs (AMD EPYC).", "r²SCAN+rVV10 relaxation in VASP, 6 runs (100 atoms): 632 to 1,674 s each on 16 vCPUs (AMD EPYC, Intel Xeon).", "r²SCAN response to a field in VASP, 4 runs (100 atoms): 1,299 to 1,549 s each on 16 vCPUs (AMD EPYC).", "r²SCAN+rVV10 force constants in VASP, 4 runs (100 atoms): 442 to 627 s each on 16 vCPUs (AMD EPYC, Intel Xeon).", "r²SCAN+rVV10 elastic constants in VASP, 6 runs (100 atoms): 721 to 1,380 s each on 16 vCPUs (AMD EPYC, Intel Xeon).", "HSE06 levels in VASP, 4 runs (100 atoms): 138 to 206 s each on 16 vCPUs (AMD EPYC).", "r²SCAN optical spectrum in VASP, 4 runs (100 atoms): 346 to 585 s each on 16 vCPUs (AMD EPYC, Intel Xeon)."]}